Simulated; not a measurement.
{"formula": "MnNbF6", "space_group": "Fm-3m", "property": "infrared spectrum", "method": {"name": "r²SCAN+U (U = 1.7 eV on Mn), from the harmonic vibrations at Γ and the Born charges, with those charges from Berry phases, and with the electronic permittivity in HSE06", "program": "dft", "known_error": "In our tests of r²SCAN on 200 measured infrared and Raman lines of 41 crystals, half of the frequencies were within 1.6% and nine in ten within 7%, soft ones worst, but no intensity was compared with a measurement; none of those tests was on a magnet."}, "notes": ["In our tests HSE06's electronic permittivity was 5% below the measured one in MnO, and 7 to 25% below PBEsol+U's in four oxides.", "By symmetry, the optical modes are A1g + Eg + T2g, seen in Raman spectra alone; 3T1u, seen in infrared spectra alone; and T1g + T2u, seen in neither.", "The magnetic order has less symmetry than the atoms, and the modes are averaged over its domains, so any splitting that it causes is left out.", "The lines are at their harmonic, transverse frequencies, and a negative one is imaginary. Stability away from Γ wasn't calculated. Intensities are areas, averaged over directions and for a mole of the formula as it's written. A relative one has the largest as 100, and is null where symmetry forbids the line. Only the main shares of the kinetic energy are given. A line with no motion named may still stretch bonds.", "The remaining notes are on the crystal's structure and ground state.", "r²SCAN+U can choose the wrong magnetic order, or give one to a crystal that really has none."], "caution": "Some of these results are doubtful; see the notes after them.", "structure": {"cell": {"a": 8.183}, "sites": [["Mn", "4a", 0, 0, 0], ["Nb", "4b", 0.5, 0.5, 0.5], ["F", "24e", 0.2576, 0, 0]], "relaxed_in": "r²SCAN+U (U = 1.7 eV on Mn)", "starting_structure": "a calculated one from the Materials Cloud three-dimensional crystals database, as copied in the data set Massive Atomic Diversity"}, "values": {"infrared_active_lines": 3, "strongest_line_cm-1": null, "as_calculated_for_the_unstable_structure": {"strongest_line_cm-1": 520, "its_intensity_km_per_mol": 2470, "total_intensity_km_per_mol": 3130, "highest_polar_longitudinal_frequency_cm-1": 656, "lines": [{"frequency_cm-1": -33, "symmetry": "T1g", "relative_intensity": null, "raman_active": false, "kinetic_energy": "F 100%"}, {"frequency_cm-1": 129, "symmetry": "T2g", "relative_intensity": null, "raman_active": true, "kinetic_energy": "F 100%"}, {"frequency_cm-1": 132, "symmetry": "T2u", "relative_intensity": null, "raman_active": false, "kinetic_energy": "F 100%"}, {"frequency_cm-1": 173, "symmetry": "T1u", "relative_intensity": 25, "raman_active": false, "kinetic_energy": "F 62%, Mn 33%"}, {"frequency_cm-1": 273, "symmetry": "T1u", "relative_intensity": 1, "raman_active": false, "kinetic_energy": "Mn 46%, Nb 38%, F 17%", "motion": "stretches Mn–F"}, {"frequency_cm-1": 497, "symmetry": "Eg", "relative_intensity": null, "raman_active": true, "kinetic_energy": "F 100%", "motion": "stretches Nb–F and Mn–F"}, {"frequency_cm-1": 520, "symmetry": "T1u", "relative_intensity": 100, "raman_active": false, "kinetic_energy": "F 78%, Nb 22%", "motion": "stretches Nb–F"}, {"frequency_cm-1": 652, "symmetry": "A1g", "relative_intensity": null, "raman_active": true, "kinetic_energy": "F 100%", "motion": "stretches Nb–F and Mn–F"}]}}, "ground_state": {"method": "r²SCAN+U", "program": "dft", "energy_above_hull_meV_per_atom": 7, "magnetic_order": "antiferromagnetic"}, "notes_on_the_results": {"notes": ["No line or strength counts as a value, since the structure is unstable.", "The Born charges, as means over directions and each element's atoms, are 2.71 for Mn, 4.53 for Nb and −1.21 for F. A flat surface's strongest phonon polariton, at which the permittivity is −1, lies at 613 cm⁻¹.", "An imaginary frequency means that in r²SCAN+U the crystal would distort along that vibration. Moving the atoms along the vibration at 33i cm⁻¹ would lower the space group to I4/m, R-3 or C2/m, or further, depending on how its components are combined.", "The remaining notes are on the crystal's structure and ground state.", "The crystal lies 7 meV per atom above another structure of this formula, a measured one (COD 1507759) in space group R-3.", "In its magnetic order, a distortion strains the crystal by up to 0.2% and shifts atoms by up to 0.05 Å, which is averaged out in the structure that is given.", "The crystal has moments on Nb, which has no U, and in our tests on such compounds the gap in r²SCAN+U was typically a third of HSE06's."]}, "run_times": {"this_property": ["r²SCAN+U finite-difference Γ-point phonons with their ground state (16 atoms, 150 k-points, spin-polarised): 7.2 min on 16 vCPUs (AMD EPYC).", "r²SCAN+U single point with Berry-phase polarisation, 11 runs (16 atoms, 245 k-points, spin-polarised): 52 s to 2.8 min each on 16 vCPUs, summing to 15 min.", "HSE06 single point (16 atoms, 36 k-points, spin-polarised): 23 s on 16 vCPUs (AMD EPYC).", "HSE06 DFPT permittivity and Born charges with their ground state (16 atoms, 36 k-points, 144-point k-mesh for the field's response in a reduced basis, 2×2×2 k-mesh for the exact exchange in that response, spin-polarised): 37 min on 32 vCPUs (AMD EPYC).", "Together these used 26 vCPU-hours."]}}